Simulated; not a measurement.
{"formula": "Bi3In3Se8", "space_group": "R-3m", "property": "lattice thermal conductivity", "of": {"temperature_K": 600}, "method": {"name": "the phonons' Boltzmann equation with three-phonon, four-phonon and isotope scattering but none by electrons, and wave-like tunnelling between branches, on forces from r²SCAN+rVV10", "program": "The DFT code, phono3py 4.13 and FourPhonon 1.3, with our own scripts for the force constants", "known_error": "In our tests near 300 K, some in PBEsol, crystals that were too anharmonic for this method or had imaginary modes came out at 0.3 to 4 times the measured value."}, "notes": ["The crystal is taken as perfectly ordered, and any mixing of its elements on one kind of site, as in a solid solution, would usually lower the conductivity, and greatly if their masses differ widely.", "An element's sites are numbered in the order in which the structure lists them.", "The supercells' electrons are smeared by 0.2 eV, which weakens any anomaly that comes from the Fermi surface.", "Wavevectors q are in the reciprocal axes of the conventional cell.", "The vibrations are calculated without spin–orbit coupling, which can shift them with such heavy atoms."], "caution": "Some of these results are doubtful; see the notes after them.", "structure": {"cell": {"a": 8.531, "c": 19.951}, "sites": [["Bi", "9d", 0.5, 0, 0.5], ["In", "3a", 0, 0, 0], ["In", "6c", 0, 0, 0.3852], ["Se", "6c", 0, 0, 0.2491], ["Se", "18h", 0.1572, 0.8428, 0.0809]], "relaxed_in": "r²SCAN+rVV10", "starting_structure": "a calculated one from the Alexandria database"}, "values": {"conductivity_W_per_m_K": null}, "ground_state": {"method": "r²SCAN+rVV10", "program": "dft", "energy_above_hull_meV_per_atom": 89, "magnetic_order": "none"}, "notes_on_the_results": {"notes": ["The conductivity isn't settled, since in displacements as large as thermal motion's at 600 K the cubic forces are 36.0% of the harmonic ones, and we trust force constants of the lattice at rest only up to 30%. The fitted force constants give no imaginary phonon.", "Its phonons' widths are on average 19.2% of their frequencies, counting none as over 100%, where we trust this perturbation theory only up to 8%. The solution itself came to 0.43 W/(m K), as a mean over directions. That and the figures below may be far off, and count as no values. In our tests, crystals that were too anharmonic mostly came out at 0.4 to 0.9 times their measured conductivities, but CuI at 4 times. The force constants were fitted to the forces in 86 randomly displaced supercells, without the long-range forces of Born charges, which need a gap.", "By direction, the solution came to 0.44 W/(m K) in the plane of a and b, and 0.42 along c.", "In r²SCAN+rVV10 the crystal has no gap, or one of under 0.1 eV. Heat that electrons carry, which is most of a good metal's, is left out, and so is their scattering of phonons. In our test, InAs, InSb and black phosphorus, whose calculated gaps are under 0.1 eV, came within 13% of their measured conductivities. Cu, TiC and θ-TaN came within 15% of the lattice's part in published calculations that have that scattering, but W was 4 times as high. Al was about 2 to 3.5 times as high as published even without it. TiN, HfN, TaC and NbC, which were checked for their high values, were 4 to 9 times as high as published lattice parts.", "The heat capacity is 1.37 MJ/(m³ K). In displacements as large as classical thermal motion's, the cubic forces are 36% of the harmonic ones. The strongest bonds set that figure, which says little of a loosely held atom. Over all the modes, most of which carry little heat, the phonons' widths are on average 19.2% of their frequencies. Four-phonon collisions make 21% of the scattering of those that carry the heat.", "Half of the heat is carried by phonons below 20 cm⁻¹, and nine tenths below 98, in a spectrum that reaches 188. Half is carried by free paths of over 5.6 nm, in modes that hold 0.58% of the heat capacity. Half is carried by phonons that are faster than 1.2 km/s, and half by those that live longer than 4.7 ps. These medians follow whichever modes still carry the heat, so more scattering can raise them.", "By frequency, in steps of 20 cm⁻¹ from zero, the shares of the heat are 51, 22, 10, 5, 4 and 5%, with 4% above 120. By branch, counted from the lowest at each wavevector, the first 6 carry 18, 27, 22, 1, 3 and 2%, and the other 36 together 28%.", "These are the 8 modes with the largest shares of the heat on this mesh of 729 wavevectors, each with its number of equivalent wavevectors, its frequency, speed and lifetime, and their joint share: branch 3 at q = (1/9, 0, 0), ×6, 17 cm⁻¹, 3.2 km/s, 9.8 ps, 8.1%; branch 1 at q = (1/9, 0, 0), ×6, 5 cm⁻¹, 1.2 km/s, 50 ps, 5.5%; branch 2 at q = (1/9, 0, 0), ×6, 6 cm⁻¹, 1.3 km/s, 30 ps, 4.0%; branch 3 at q = (0, 1/9, 1/3), ×6, 22 cm⁻¹, 2.8 km/s, 5.6 ps, 3.4%; branch 2 at q = (0, 1/9, 1/3), ×6, 10 cm⁻¹, 1.3 km/s, 22 ps, 3.0%; branch 3 at q = (1/9, 0, 1/3), ×6, 23 cm⁻¹, 2.8 km/s, 4.7 ps, 2.8%; branch 3 at q = (0, 0, 1/3), ×2, 16 cm⁻¹, 2.8 km/s, 7.7 ps, 2.2%; branch 1 at q = (1/9, 0, 1/3), ×6, 8 cm⁻¹, 1.1 km/s, 19 ps, 1.9%. The modes nearest Γ also stand for the longer waves that the mesh misses, so their shares, and those of the lowest frequencies, depend on the mesh. The four-phonon rates are sampled at random, so the lifetime and share of a mode that is scattered mostly that way can be far off.", "It would be 11% higher without four-phonon scattering, the same with one isotope of each element, and the same by relaxation times, which treat every collision as resisting the flow. Tunnelling between modes gives 61% of it, or 0.27 W/(m K), which is left out of the shares of the heat above. Our own correction for the longest sound waves, which phono3py's mesh samples poorly, gives 5% of the conductivity. In grains of 100 nm, whose walls scatter every phonon, it is 0.41 W/(m K), or 95% as much. That includes 0.27 W/(m K) of tunnelling, which was calculated again with the walls' scattering added to the modes' widths. Of the heat in those grains, tunnelling aside, half is carried below 22 cm⁻¹ and nine tenths below 102, and the lowest three branches carry 62%. With tunnelling, the conductivity within such a grain is 0.42 W/(m K) along a, 0.42 along b and 0.40 along c. Tunnelling isn't calculated again for the mean values without four-phonon scattering and with one isotope of each element, but is held at 0.27 W/(m K).", "By the fitted force constants, the lowest optical mode at Γ is 28 cm⁻¹, with 57% of its kinetic energy on Bi, 24% on Se (18% on Se2) and 19% on In (19% on In1); and the lowest mode of the waves that double the cell, at q = (1/2, 0, 1/2), is 16 cm⁻¹, with 35% of its kinetic energy on Se (28% on Se2), 33% on In (18% on In2 and 16% on In1) and 32% on Bi. Under 40 cm⁻¹ the fit can be off by tens of cm⁻¹, and can hide a weak instability. A mode can be low because its atoms are heavy, so these shares needn't show which atom is held most loosely.", "At 600 K its phonons are strongly damped. Heat then also shifts their frequencies, which is left out, and can change the value by a third or more.", "A separate calculation of its harmonic spectrum, by frozen waves, found no imaginary mode at its own wavevectors.", "The remaining notes are on the crystal's structure and ground state.", "Spin–orbit coupling takes the ground state's density of states at the Fermi level from 0.21 to 0.29 per eV per atom."]}, "run_times": {"this_property": ["Drawing of randomly displaced supercells: 1 s on 4 vCPUs (Intel Xeon).", "r²SCAN+rVV10 single point, 90 runs: from 19 s (56 atoms, 2×2×2 k-mesh) to 2.9 min (70 atoms, 24 k-points) on 16 vCPUs, summing to 90 min.", "phono3py and FourPhonon, phonon Boltzmann transport with three-phonon scattering and randomly sampled four-phonon processes, after a fit of force constants to given forces (14 atoms, 729 three-phonon q-points): 4.9 min on 16 vCPUs (AMD EPYC).", "Together these used 25 vCPU-hours."]}}